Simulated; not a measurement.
{"property": "adsorption energy", "adsorbate": "HCl", "adsorbate_name": "hydrogen chloride", "adsorbate_formula": "HCl", "surface": "Cu(100), with half a layer of Cl in fourfold hollows (c(2×2))", "series": ["Adsorption of the hydrides of Si, P, S and Cl on Cu(100), with half a layer of Cl in fourfold hollows (c(2×2)), changing the element", "Adsorption of the hydrogen halides on Cu(100), with half a layer of Cl in fourfold hollows (c(2×2)), changing the halogen"], "definition": "The energy of the slab with one adsorbate, less those of the relaxed clean slab and the free adsorbate, so that a negative one means binding. It has no zero-point, thermal or spin–orbit term.", "method": "Plane-wave PAW DFT, with a dipole correction and Gaussian smearing of 0.2 eV, extrapolated to none. r²SCAN+rVV10 relaxed the slabs at a cutoff of 570 eV with a shifted 2×2 mesh, and their energies are single points with a shifted 4×4 mesh. rev-vdW-DF2 and vdW-DF2 each relaxed the lowest structure and its references again, with no search of its own (so a looser form may be lower in it) and with the slab scaled to its own lattice, at 510 eV (570 for vdW-DF2). The free adsorbate is in a box, at Γ with 0.01 eV of smearing. The DFT code's cutoffs are the middle of a smooth edge, and its single points have its search for lower electronic states. The slab's runs have no spin.", "slab": "The slab was cut from the bulk crystal, with 4 atomic layers. The lowest 2 are held at the bulk's places. Its cell has 64 Cu and 8 Cl, and one adsorbate on one side, which is 0.99 per nm².", "search": "The learned potential PET-MAD with D3 and another learned potential proposed poses from 208 starts and 24 further moves. DFT took a few steps in 10 trials, and went on to relax 3. The search was for the whole molecule, and didn't look for its reactions, whose products may lie much lower. Starts were put in contact, so a barrier may lie between the gas and a structure here.", "known_errors": "This sort of face wasn't checked against measurements. On others r²SCAN+rVV10 mostly bound small adsorbates too strongly, with mean errors of 23% for atoms, radicals and CO on bare metals, 31% for other molecules there and 41% on bare conducting compounds. Against the RPA on its own structures, on Cu, Ru, Mo and TiN, r²SCAN+rVV10 bound molecules more strongly by 0.42 eV on average (44%, in 38 cases), and atoms and radicals by 0.45 eV (12%, in 17). rev-vdW-DF2 did so by 21% and 13%. In 70 random cases, two searches that were at least as thorough as this one differed by over 0.05 eV in five (by up to 1.2 eV, or about 50%), and in a sixth only one of them found a minimum with the molecule whole. So a lower structure is missed in a few per cent or more. In 25 cases, 1.3 to 2 times the area moved the energy by 0.02 eV on average (1%), and 0.19 at most. On ten metallic faces two more held layers moved CO's and O's energies by 0.06 eV on average (2%), and by 0.13 at most.", "adsorption_energy_eV": {"r²SCAN+rVV10": -0.17, "rev-vdW-DF2": -0.15, "vdW-DF2": -0.18}, "agreement": "The 3 functionals agree on the sign. They span 0.03 eV, or 18% of r²SCAN+rVV10's value.", "in_r²SCAN+rVV10": {"geometry": {"about": "A bond here is a distance within 0.4 Å of the sum of two covalent radii, or 0.3 Å with H.", "binding": "No atom of it is within bonding distance of the surface. It donates 1 hydrogen bond.", "hydrogen_bonds_ang": [{"adsorbate Cl–H···Cl": 2.49}], "height_of_its_lowest_Cl_over_the_outermost_Cl_ang": 2.81, "its_most_changed_bonds_free_and_adsorbed_ang": {"Cl–H": [[1.278, 1.284]]}, "largest_move_in_the_slab_but_for_H_ang": {"Cl": 0.03}, "shortest_distance_to_its_periodic_images_ang": 9.17}, "parts_of_the_energy_eV": {"straining_the_slab": 0.0, "straining_the_adsorbate": 0.0, "joining_the_two_in_those_shapes": -0.17}, "rVV10's_term_within_the_whole_eV": -0.1, "bader_charges_e": {"net_on_the_adsorbate's_atoms": -0.01, "at_its_closest_bonds_before_and_after": {"adsorbate H": [0.29, 0.3], "surface Cl (which had bonds to 4 Cu)": [-0.54, -0.56]}}, "dipole_of_the_free_adsorbate_debye": 1.12, "work_function_clean_and_covered_eV": [5.36, 5.66], "vibrations": {"about": "Harmonic and unscaled. The slab is fixed. Modes against the surface are rough, and those under 100 cm⁻¹ aren't listed.", "free_per_cm": [2974], "adsorbed_per_cm": [2878, 169, 154], "change_of_zero_point_energy_on_adsorption_eV": 0.02}, "other_relaxed_structures": [{"binding": "No atom of it is within bonding distance of the surface, and it has no ordinary hydrogen bond.", "energy_from_the_same_zero_eV": -0.16}], "structure": {"about": "In Å, from the slab's nearest atom, with z along the outward normal.", "cell_ang": [[10.07, 0.0, 0.0], [0.0, 10.07, 0.0], [0.0, 0.0, 24.0]], "adsorbate": ["Cl -2.55 0.00 2.78", "H -1.61 0.00 1.91"], "nearest_atoms_of_the_slab": ["Cl 0.00 0.00 0.00", "Cl -2.51 2.52 -0.03", "Cl -2.51 -2.52 -0.03", "Cl -5.04 0.00 -0.04", "Cu -1.25 -1.26 -1.68", "Cu -1.25 1.26 -1.68", "Cu -3.77 1.26 -1.68", "Cu -3.77 -1.26 -1.68", "Cu 1.26 -1.26 -1.68", "Cu 1.26 1.26 -1.68"]}}, "as_the_other_functionals_relaxed_it": {"rev-vdW-DF2": {"lattice_longer_by_percent": 1.3, "distance_from_its_Cl_to_Cl_ang": 3.83}, "vdW-DF2": {"lattice_longer_by_percent": 5.4, "binding": "No atom of it is within bonding distance of the surface, and it has no ordinary hydrogen bond.", "distance_from_its_H_to_Cl_ang": 2.61}}, "orbital_levels_from_the_vacuum_eV": {"about": "An empty level within 1.2 eV of the vacuum is left out.", "r²SCAN+rVV10": {"free_adsorbate": {"highest_filled": -8.34}}}, "runs_below": "They are those on the slab with its adsorbate, and any that ran out of memory. The references' had like inputs, and are left out with their warnings. The first steps were stopped after six on purpose, which the DFT code can call a failure.", "run_times": ["relaxations with a learned potential, and not DFT (74 atoms): 14 s on one shared H100.", "search for poses with the learned potential PET-MAD-S 1.6.0 and D3 (74 atoms): 806 s on 16 vCPUs (AMD EPYC).", "r²SCAN+rVV10 first steps from several poses in the DFT code, 3 runs (74 atoms): 587 to 1,303 s each on 8 vCPUs (AMD EPYC, Intel Xeon).", "r²SCAN+rVV10 relaxation, 2 runs (74 atoms): 96 s each on 8 vCPUs (AMD EPYC).", "r²SCAN+rVV10 forces at displaced structures, for vibrations, in the DFT code (74 atoms): 917 s on 8 vCPUs (AMD EPYC).", "r²SCAN+rVV10 single point, 3 runs (74 atoms): 229 to 375 s each on 16 vCPUs (AMD EPYC).", "rev-vdW-DF2 relaxation (74 atoms): 90 s on 8 vCPUs (AMD EPYC).", "rev-vdW-DF2 single point (74 atoms): 48 s on 16 vCPUs (AMD EPYC).", "vdW-DF2 relaxation (74 atoms): 435 s on 8 vCPUs (Intel Xeon).", "vdW-DF2 single point (74 atoms): 229 s on 16 vCPUs (Intel Xeon)."]}